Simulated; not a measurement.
{"step": "HCN* → CN* + H*", "face": "Al₃Ta(110)", "about": "Part of a network of reactions for the thermal atomic layer deposition of Al3Ta on itself. The slab was cut from the crystal at rev-vdW-DF2's lattice (a = 3.846, c = 8.550 Å), and is 8.1 Å thick, with its lowest 57% of atoms held and Al outermost. In rev-vdW-DF2 it had the lowest surface energy of 23 endings of 9 low-index faces that aren't polar, each in its smallest cell, at chemical potentials midway between those of the film's equilibria with its two neighbouring solids. In rev-vdW-DF2's tests of this slab with Cl, CO and an adatom, a finer k-mesh than the energies' moved an energy of adsorption by up to 0.01 eV (0.7%), a wider cell (where the site was the same) by 0.01 eV (0.6%), and more held layers by 0.04 eV (2.3%), where the percentages are of those energies' mean size.", "method": "Plane-wave PAW DFT in our DFT code. rev-vdW-DF2 made the structures and vibrations, from starts that learned potentials proposed, and r²SCAN+rVV10, optB88-vdW and RPBE are single points on those structures. optB88-vdW is close kin to rev-vdW-DF2, so their agreement shows little, and RPBE has no dispersion, so it binds large fragments too weakly. A star marks what is adsorbed. Each fragment is alone in its cell on a clean face, where a film that grows is crowded and rough. Energies are electronic, with no zero-point energy unless they say so. The slab is Al66Ta18, with its lowest 48 atoms held, in a cell of 1.40 nm² by 22.5 Å, with a dipole correction. Its k-mesh is 2×2 shifted for structures and 3×3 for energies, which are extrapolated from a Gaussian smearing of 0.2 eV. Each energy had a search for lower electronic states. rev-vdW-DF2's also tested for a magnet, and the other methods have spin only where it found one. Wavenumbers are with the slab held still, so by the reduced mass the stretch of a bond to one of its atoms is too low, by up to about half where that atom is much the lighter. Reactants and products are each at their lowest found, and apart, from runs that aren't among those timed here. Free molecules and solids were relaxed in rev-vdW-DF2 too, in cells and meshes of their own, and each method has one cutoff for them and the slab. Atoms count as bonded within 1.22 times the sum of their covalent radii plus 0.1 Å, and hollows of different stacking aren't told apart.", "search": "The learned potential PET-MAD began 18 scans and 40 guesses with the bonds half made, and refined the lowest, which it also tried at 24 other places. Another learned potential climbed from 32 copies of the lowest tops. DFT tried 3 of the lowest paths, and a lower one may exist. Moves between sites and conformers are taken to be faster than the step. One calculator jumped between all these structures, which is the likely cause of any warning on its trajectory's energy.", "known_errors": ["Against 15 barriers of small molecules on Ru, Rh, Ir and NiAl, derived from measurements (three are those of functionals that match molecular beams, one of them RPBE), the mean absolute error was 0.41 eV (46% of the mean size) in rev-vdW-DF2, 0.50 (55%) in r²SCAN+rVV10, 0.35 (39%) in optB88-vdW and 0.16 (18%) in RPBE. On average rev-vdW-DF2 put the 7 from the gas 0.56 eV (77%) too low, the 5 splittings on the surface 0.29 eV (31%) too low and the 3 recombinations 0.28 eV (22%) too high. In rev-vdW-DF2, 29 differences between them of over 0.2 eV (0.87 on average) were 58% off, and 86% had the right sign. So rev-vdW-DF2 missed our pass mark (0.2 eV and 25%, with differences under 50% off and 85% right in sign). RPBE met it. Trends between faces are barely tested. No measured case had a halogen, a precursor or a large ligand, or was on Mo or a silicide.", "A random 162 steps were searched again on PET-MAD alone, about three times as hard and from another seed. In rev-vdW-DF2 its top was over 0.1 eV lower (about 14% of a typical barrier) in 24, and that much higher in 11. Only 10 of the lower ones were converged saddles that lead to the products, and those were at most 0.5 eV lower.", "As a test of the program alone, VASP made r²SCAN+rVV10 single points on the same structures for 1099 steps of smaller fragments without spin. Its barriers differed from our DFT code's by a mean 0.004 eV (0.6% of their mean size), and by at most 0.03."], "outcome": "The top is a saddle that was converged on DFT's forces, with a negative curvature along its mode. DFT relaxations from its two sides gave the structures before and after it. Those could stop at 0.05 eV/Å, so either may be a shelf and no true minimum.", "top_above_the_reactants_eV": {"rev-vdW-DF2": 1.09, "r²SCAN+rVV10": 1.08, "optB88-vdW": 1.13, "RPBE": 1.07, "range": "0.06 eV, 5% of their mean size (0.05 eV without RPBE)"}, "top_above_the_free_molecule_eV": {"rev-vdW-DF2": -0.25, "r²SCAN+rVV10": -0.3, "optB88-vdW": -0.19, "RPBE": 0.49, "range": "0.79 eV, 257% of their mean size (0.11 eV without RPBE)", "signs": "differ, but only by RPBE's"}, "reaction_energy_eV": {"rev-vdW-DF2": 0.46, "r²SCAN+rVV10": 0.41, "optB88-vdW": 0.43, "RPBE": 0.37, "range": "0.09 eV, 22% of their mean size (0.05 eV without RPBE)", "signs": "agree"}, "rates": {"about": "By transition-state theory, at kT/h over the highest in free energy of the top and the two sides, with no tunnelling, diffusion or count of equivalent paths. Where two fragments meet, a constant is per site, and is to be multiplied by both coverages. The adsorbate's atoms vibrate harmonically on a rigid slab, with imaginary modes and those under 50 cm⁻¹ raised to that, which understates the entropy of what is loosely bound.", "°C": [200, 300, 400], "forward": {"rev-vdW-DF2_zero_point_change_to_the_top_eV": -0.14, "rev-vdW-DF2_prefactor_over_the_top_at_300_°C_per_s": "1.6e+13", "log10_rate_constant_per_s": {"rev-vdW-DF2": [3.0, 4.9, 6.2], "r²SCAN+rVV10": [3.1, 4.9, 6.2], "optB88-vdW": [2.6, 4.5, 5.9], "RPBE": [3.2, 5.0, 6.3], "range": [0.6, 0.5, 0.4], "range_without_RPBE": [0.5, 0.4, 0.3]}}, "backward": {"rev-vdW-DF2_zero_point_change_to_the_top_eV": -0.03, "rev-vdW-DF2_prefactor_over_the_top_at_300_°C_per_s": "1.1e+13", "log10_rate_constant_per_s": {"rev-vdW-DF2": [6.6, 7.8, 8.6], "r²SCAN+rVV10": [6.2, 7.4, 8.3], "optB88-vdW": [5.9, 7.2, 8.1], "RPBE": [5.9, 7.2, 8.1], "range": [0.7, 0.6, 0.5], "range_without_RPBE": [0.7, 0.6, 0.5]}}, "from_the_gas": {"about": "Of an ideal gas that is trapped at every collision, and then either leaves or takes this step, on 15 sites a nm².", "collisions_per_site_and_s_at_10_Pa": [16000.0, 14000.0, 13000.0], "log10_chance_per_collision": {"rev-vdW-DF2": [-0.5, -0.9, -1.2], "r²SCAN+rVV10": [-0.2, -0.5, -0.9], "optB88-vdW": [-1.0, -1.4, -1.7], "RPBE": [-8.1, -7.3, -6.7], "range": [7.9, 6.8, 5.8], "range_without_RPBE": [0.8, 0.9, 0.8]}}}, "in_rev-vdW-DF2": {"apart": {"HCN*": "C to 2 Al and 1 Ta; N to 2 Al and 1 Ta", "CN*": "C to 2 Al and 1 Ta; N to 2 Al", "H*": "H to 2 Al"}, "along_the_path": {"before": {"eV_against_the_top_on_the_structures_mesh": -0.71, "parting_C1–H2_Å": 1.11, "bonded": "C to 1 Al and 1 Ta; N to 2 Al"}, "top": {"eV_against_the_top_on_the_structures_mesh": 0.0, "parting_C1–H2_Å": 1.58, "bonded": "C to 2 Al and 1 Ta; H to 1 Ta; N to 2 Al"}, "after": {"eV_against_the_top_on_the_structures_mesh": -0.2, "parting_C1–H2_Å": 2.26, "bonded": "C to 2 Al and 1 Ta; H to 2 Al and 1 Ta; N to 2 Al"}}, "at_the_top": {"bonds_to_the_slab_Å": {"C1–Ta(s)": [1.99], "C1–Al(s)": [2.1, 2.11], "H2–Ta(s)": [1.86], "N3–Al(s)": [2.0, 2.01]}, "own_bonds_Å": {"C1–N3": 1.29}, "bader_charge_e": -2.25, "bader_charges_e": {"C1": -0.39, "H2": -0.29, "N3": -1.56}, "work_function_eV": {"clean": 4.01, "with_it": 4.13}, "d_band_centre_of_the_bonded_atoms_when_clean_eV": 0.47, "largest_move_of_a_slab_atom_Å": 0.42, "wavenumbers_cm-1": "745i 268 282 348 468 513 524 1431 1551", "structure_Å": "C1 0.00 0.00 0.49; H2 -0.01 -1.57 0.59; N3 0.00 0.93 1.39; Ta(s) -0.01 -1.05 -1.20; Al(s) -1.56 1.38 0.19; Al(s) 1.55 1.40 0.21"}}, "notes": ["No barrier was sought between the gas and its adsorbed state."], "run_times": ["a search for a fragment's poses with the learned potential PET-MAD (87 atoms): 236 s on 16 vCPUs (Intel Xeon).", "a search for a step's saddles with the learned potential PET-MAD (87 atoms): 633 s on 16 vCPUs (Intel Xeon).", "rev-vdW-DF2 search for a saddle and its ends in our DFT code, with the learned potential PET-MAD choosing the steps (87 atoms): 1,067 s on 16 vCPUs (Intel Xeon).", "rev-vdW-DF2 relaxation of a slab in our DFT code (84 atoms): 35 s on 16 vCPUs (AMD EPYC).", "rev-vdW-DF2 single point on a slab in our DFT code, with a search for lower electronic states, 3 runs (84 to 87 atoms): 15 to 316 s each on 16 vCPUs (AMD EPYC).", "r²SCAN+rVV10 single point on a slab in our DFT code, with a search for lower electronic states, 2 runs (84 to 87 atoms): 89 to 310 s each on 16 vCPUs (AMD EPYC, Intel Xeon).", "optB88-vdW single point on a slab in our DFT code, with a search for lower electronic states, 2 runs (84 to 87 atoms): 41 to 43 s each on 16 vCPUs (AMD EPYC).", "RPBE single point on a slab in our DFT code, with a search for lower electronic states, 2 runs (84 to 87 atoms): 25 to 72 s each on 16 vCPUs (AMD EPYC, Intel Xeon).", "searches for saddles and their ends with a learned potential, and not DFT (87 atoms): 6 s on one shared H100.", "rev-vdW-DF2 force constants of an adsorbate by finite differences in our DFT code (87 atoms): 787 s on 16 vCPUs (Intel Xeon)."]}